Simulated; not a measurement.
{"formula": "C8H6O4", "space_group": "P2_1/c", "property": "electric field gradients and quadrupole couplings", "method": {"name": "r²SCAN+rVV10", "program": "dft", "known_error": "In our tests on 74 crystals, 83 quadrupole couplings of various elements lay typically 10% from the measured ones, and within 25% four times in five, though small ones can be far off."}, "notes": ["The gradients are for atoms at rest. Vzz is the tensor's principal value of largest size. A coupling is the size of eQVzz/h, for the isotope's tabulated quadrupole moment Q (Stone, IAEA, INDC(NDS)-0833, 2021). A site's number counts its element's sites in the structure's order.", "Our tests had no ²H. Where water or a CH₃, NH₃ or NH₄ group turns, a measured coupling is an average, and can be far smaller.", "The remaining notes are on the crystal's structure and ground state.", "In a crystal of molecules, the gap in r²SCAN+rVV10 was typically 35 to 45% narrower than by G₀W₀ in our tests."], "caution": "Some of these results are doubtful; see the notes after them.", "structure": {"cell": {"a": 6.504, "b": 5.145, "c": 11.285, "beta": 120.21}, "sites": [["C", "4e", 0.0255, 0.0255, 0.3795], ["C", "4e", 0.1193, 0.6855, 0.0948], ["C", "4e", 0.1437, 0.6615, 0.98], ["C", "4e", 0.3909, 0.5308, 0.6128], ["H", "4e", 0.0449, 0.0441, 0.2901], ["H", "4e", 0.3979, 0.1796, 0.1068], ["H", "4e", 0.4318, 0.1165, 0.8245], ["O", "4e", 0.2445, 0.6012, 0.6695], ["O", "4e", 0.2819, 0.6395, 0.4778]], "relaxed_in": "r²SCAN+rVV10", "starting_structure": "a measured one from the Crystallography Open Database"}, "values": {"sites": {"C1": {"Vzz_1e21_V_per_m2": 1.26, "asymmetry": 0.58}, "C2": {"Vzz_1e21_V_per_m2": -2.95, "asymmetry": 0.94}, "C3": {"Vzz_1e21_V_per_m2": -2.93, "asymmetry": 0.9}, "C4": {"Vzz_1e21_V_per_m2": -4.7, "asymmetry": 0.97}, "H1": {"Vzz_1e21_V_per_m2": 2.86, "asymmetry": 0.07, "isotope": "2H", "quadrupole_coupling_size_MHz": 0.197, "highest_NQR_line_MHz": 0.152}, "H2": {"Vzz_1e21_V_per_m2": 2.67, "asymmetry": 0.06, "isotope": "2H", "quadrupole_coupling_size_MHz": 0.185, "highest_NQR_line_MHz": 0.142}, "H3": {"Vzz_1e21_V_per_m2": 2.53, "asymmetry": 0.05, "isotope": "2H", "quadrupole_coupling_size_MHz": 0.175, "highest_NQR_line_MHz": 0.134}, "O1": {"Vzz_1e21_V_per_m2": -17.1, "asymmetry": 0.98, "isotope": "17O", "quadrupole_coupling_size_MHz": 10.6, "highest_NQR_line_MHz": 2.81}, "O2": {"Vzz_1e21_V_per_m2": -17.2, "asymmetry": 0.98, "isotope": "17O", "quadrupole_coupling_size_MHz": 10.7, "highest_NQR_line_MHz": 2.83}}}, "ground_state": {"method": "r²SCAN+rVV10", "program": "dft", "energy_above_hull_meV_per_atom": 347, "magnetic_order": "none"}, "notes_on_the_results": {"notes": ["By Löwdin's projections, O1's p orbital along the axis of Vzz holds 1.83 electrons, and the two across it 1.44 each on average; O2's p orbital along the axis of Vzz holds 1.83 electrons, and the two across it 1.43 each on average. These counts move charge from anions to cations, so they compare only between sites with like neighbours, and to about 0.03 electron. In our tests such counts followed large changes of a gradient, but not always those of about 10%.", "Where the asymmetry is near 1, Vzz's sign and axis say little."]}, "run_times": {"this_property": ["r²SCAN+rVV10 single point with electric field gradients (36 atoms, 120 k-points): 9 s on 16 vCPUs (AMD EPYC).", "r²SCAN+rVV10 single point (36 atoms, 120 k-points): 16 s on 16 vCPUs (Intel Xeon).", "Together these used 6.7 vCPU-minutes."]}}